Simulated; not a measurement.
{"material": "amorphous SiO₂/largely crystalline HfO₂ with an oxide layer of 50% Mg and 50% V, at 3.6×10¹⁴ cations/cm²", "family": "thinner and thicker dipole layers between amorphous silica and largely crystalline hafnia", "design": {"dopant": "V", "codopant": "Mg", "share": 50, "cations": 4}, "added_cations_1e14_per_cm2": {"Mg": 1.81, "V": 1.81}, "method": "Learned potentials made this structure. NEP89 quenched the two films, and PET-MAD relaxed them, and then, with every mass set to 25 u, melted the middle of the stack at 5000 K, held it at 3200 K for 4.5 ps, cooled it to 1400 K in 9 ps and then to 100 K, and relaxed it. r²SCAN at 500 eV (PAW, Γ point, dipole correction) then relaxed it for up to 12 steps, towards 0.12 eV/Å. Atoms tagged 0 stayed where the potentials put them, and those tagged 2 moved as one body. The undoped stacks' and crystalline oxides' values were calculated beforehand in the DFT code, with the same PAW files. A threshold shift is the vacuum step of a blank, which is the same stack with a layer of HfO₂, less this stack's. The blank's layer has as many cations as this one. What HSE06 adds to the blank is taken from a blank with eight. No cell was tested for whether bonds still join the silica to the hafnia.", "check_against_measurements": "At this dose the method failed its check. With La, Al and Y, mean shifts from the blank were 0.165 V off, where predicting no shift gives 0.166, though the three came out in the measured order. From the stack with no layer, which wasn't the check's zero, they were 0.05 V off. The measured values were interpolated or scaled from other doses, and the other elements and quantities are unchecked at this one. Measured with Mg alone, in other stacks: −0.2 V (Ritzenthaler et al., ICICDT 2015) and −0.5 V (Sato et al., VLSI Symposium 2008), both at unknown doses. No measured shift was compared for V.", "limits": "There is no silicon channel, gate metal or fixed charge, and the layer was put at the interface by hand. The potentials have no explicit long-range electrostatics. PET-MAD's energies favour large dipoles more than r²SCAN's do, so it probably exaggerates differences between layers. The slab's free faces can set its gap. The melt's height is fixed by an assumed volume for each oxide, which the added thickness mostly repeats.", "note": "This is one small glass. Its step scatters from glass to glass by 0.6 to 1.2 V, depending on the layer, so only the mean of many is a prediction. A state's shares are as the DFT code divides it among the atoms, and another division would give other shares.", "zero_of_the_shifts": "The blank only adds HfO₂ to HfO₂, which should shift nothing, yet its vacuum step lies 0.21 ± 0.05 V from that of the stack with no layer, for an unknown cause. So the zero of these shifts is unsure by about that much, and those from the blank were mostly more negative than the measured ones. This layer's mean shift is negative from the blank and positive from the stack with no layer, so the calculation doesn't show which way it moves a threshold.", "threshold_shift_of_all_cells_V": {"mean": -0.188, "standard_error": 0.069, "cells": 125, "mean_from_the_stack_with_no_layer": 0.022}, "r2SCAN": {"vacuum_step_hafnia_less_silica_eV": -0.435, "slab_gap_eV": 2.064, "highest_filled_state_shares": {"O": 0.95, "Si": 0.0, "Hf": 0.05, "V": 0.0, "Mg": 0.0}, "lowest_empty_state_shares": {"O": 0.29, "Si": 0.01, "Hf": 0.02, "V": 0.68, "Mg": 0.01}, "threshold_shift_V": -0.523, "largest_force_left_eV_per_angstrom": 0.11, "dopants": {"Mg": {"effective_coordination_number": 3.85, "oxygen_bond_angstrom": 1.98, "share_of_its_oxygens_on_Si": 0.43, "share_of_its_oxygens_on_Hf": 0.43}, "V": {"effective_coordination_number": 3.96, "oxygen_bond_angstrom": 1.715, "share_of_its_oxygens_on_Si": 0.12, "share_of_its_oxygens_on_Hf": 0.75}}, "Si_O_Si_bridges": 43, "oxygens_on_one_Si": 9, "O_O_bonds": 0}, "structure_from_the_learned_potentials": {"cell_angstrom": [10.5, 10.5, 28.0], "elements": "O O O Si O O Si Si O O O O O O Si O O Si Si O O O Si O O Si Si Si Si O O O Si Si O O O O O O O O O Si O Si O O O O O O Si Si Si O Si O Si O Si O O Si O Si Si O O O O O O O Hf O O O Hf O O O Hf O O O O Hf Hf Hf O Hf Hf Hf O Hf Hf O Hf O Hf Hf O O O Hf Hf O O O O O Hf O O O Hf O O O Hf Hf O Hf O Hf Hf O O O O O O O O O Hf O O O O O O O V Mg V O O O Mg O O O O", "tags": "00101011101100111000011000001111010101111000110011001100011111110000110021212221121112122211212111211121221221111212221222212111111222112222121211111111111", "positions_angstrom": [[1.993, 1.491, 8.973], [4.124, 2.274, 7.576], [7.483, 0.286, 14.647], [9.264, 4.665, 6.052], [8.69, 8.832, 10.026], [5.684, 2.677, 5.545], [4.711, 9.931, 9.645], [2.796, 3.069, 11.458], [7.921, 0.799, 10.224], [8.797, 4.752, 7.606], [10.111, 10.37, 13.86], [0.827, 5.764, 9.89], [2.145, 7.383, 8.036], [10.11, 0.345, 8.728], [6.694, 5.433, 10.915], [4.092, 5.932, 13.73], [3.359, 3.381, 9.958], [0.971, 0.713, 7.966], [4.201, 2.12, 5.97], [4.209, 0.537, 5.608], [8.827, 8.846, 6.062], [4.77, 0.862, 10.431], [8.711, 10.276, 9.264], [0.707, 1.694, 6.683], [6.186, 9.282, 6.041], [2.077, 8.446, 6.804], [9.853, 7.606, 6.371], [4.667, 9.713, 6.429], [4.802, 1.116, 12.061], [7.007, 8.181, 18.427], [6.537, 7.141, 15.95], [6.822, 4.867, 9.365], [0.854, 7.152, 9.001], [8.901, 3.451, 11.4], [7.365, 2.613, 7.676], [4.039, 2.561, 12.401], [4.688, 10.034, 8.018], [3.179, 7.225, 11.572], [0.6, 6.611, 12.496], [1.014, 8.267, 10.192], [4.21, 10.386, 12.884], [10.065, 7.369, 7.998], [2.804, 2.816, 5.397], [7.881, 3.848, 8.593], [5.963, 9.015, 10.172], [7.718, 0.827, 11.829], [1.689, 9.894, 7.408], [1.978, 3.761, 7.674], [7.646, 4.433, 11.781], [5.114, 5.389, 11.347], [3.549, 8.567, 6.128], [7.71, 10.076, 8.065], [6.072, 0.141, 15.473], [0.788, 5.43, 11.503], [2.926, 2.761, 8.543], [8.186, 3.61, 5.379], [1.425, 3.113, 6.289], [3.312, 9.322, 10.149], [7.344, 8.581, 10.92], [6.354, 1.457, 12.367], [3.799, 5.875, 12.16], [10.287, 4.199, 11.765], [2.462, 4.744, 11.876], [2.312, 8.554, 11.142], [9.304, 6.249, 5.635], [7.235, 2.443, 6.053], [7.643, 9.903, 6.454], [7.726, 0.898, 5.763], [8.826, 3.264, 9.784], [1.715, 3.568, 15.106], [0.268, 4.088, 5.718], [0.856, 7.983, 5.82], [8.304, 4.856, 22.569], [4.268, 4.836, 18.96], [1.76, 3.103, 22.193], [8.99, 1.319, 18.83], [8.302, 1.356, 22.564], [0.289, 10.104, 20.807], [9.675, 8.353, 21.094], [4.461, 1.218, 19.055], [6.515, 10.311, 17.04], [0.287, 3.105, 20.806], [3.255, 9.634, 14.602], [7.218, 6.979, 11.195], [4.543, 3.924, 16.206], [3.012, 10.111, 20.61], [4.159, 6.756, 16.756], [1.761, 10.104, 22.195], [1.761, 6.602, 22.188], [7.012, 6.603, 22.196], [6.95, 5.067, 14.51], [3.327, 2.387, 15.421], [4.427, 8.356, 21.091], [3.014, 10.371, 18.424], [3.055, 8.356, 22.561], [8.483, 6.679, 18.476], [3.004, 6.428, 18.386], [4.21, 8.408, 18.886], [7.008, 3.103, 22.193], [1.792, 9.289, 12.515], [4.705, 3.042, 18.169], [0.533, 8.698, 17.071], [0.612, 1.355, 22.621], [3.086, 1.946, 17.256], [3.055, 4.853, 22.559], [9.675, 1.354, 21.094], [8.167, 10.01, 18.447], [5.864, 8.357, 22.621], [5.537, 3.103, 20.803], [1.647, 7.812, 18.353], [9.441, 4.935, 19.071], [1.658, 5.213, 17.345], [5.387, 8.395, 17.134], [3.014, 6.605, 20.605], [8.845, 1.997, 12.199], [5.539, 6.605, 20.807], [4.422, 1.353, 21.093], [0.614, 4.856, 22.619], [9.223, 9.876, 16.505], [8.263, 10.104, 20.61], [7.01, 10.104, 22.193], [9.673, 4.854, 21.094], [8.305, 8.354, 22.567], [5.255, 5.599, 15.328], [0.614, 8.351, 22.62], [8.318, 6.149, 15.437], [8.515, 3.271, 18.34], [7.837, 5.218, 17.2], [8.958, 8.069, 14.416], [6.629, 2.868, 17.977], [10.063, 3.258, 16.954], [8.262, 6.604, 20.611], [0.289, 6.603, 20.799], [5.863, 4.854, 22.618], [1.521, 8.587, 15.238], [3.636, 9.65, 16.676], [4.426, 4.854, 21.089], [5.861, 1.353, 22.62], [3.008, 3.099, 20.606], [3.054, 1.355, 22.569], [9.543, 7.199, 16.868], [8.259, 3.107, 20.609], [9.517, 8.57, 18.939], [5.541, 10.105, 20.8], [0.655, 4.346, 16.212], [1.166, 0.74, 12.914], [8.887, 9.756, 14.794], [1.57, 2.135, 11.707], [10.168, 5.277, 15.178], [7.648, 9.675, 12.166], [0.462, 8.121, 13.61], [2.308, 0.838, 14.556], [5.086, 1.359, 15.225], [5.324, 9.246, 15.043], [1.159, 10.406, 17.871]]}, "structure_after_r2SCAN": {"cell_angstrom": [10.5, 10.5, 28.0], "elements": "O O O Si O O Si Si O O O O O O Si O O Si Si O O O Si O O Si Si Si Si O O O Si Si O O O O O O O O O Si O Si O O O O O O Si Si Si O Si O Si O Si O O Si O Si Si O O O O O O O Hf O O O Hf O O O Hf O O O O Hf Hf Hf O Hf Hf Hf O Hf Hf O Hf O Hf Hf O O O Hf Hf O O O O O Hf O O O Hf O O O Hf Hf O Hf O Hf Hf O O O O O O O O O Hf O O O O O O O V Mg V O O O Mg O O O O", "tags": "00101011101100111000011000001111010101111000110011001100011111110000110021212221121112122211212111211121221221111212221222212111111222112222121211111111111", "positions_angstrom": [[1.993, 1.491, 8.973], [4.124, 2.274, 7.576], [7.567, 0.444, 14.455], [9.264, 4.665, 6.052], [8.682, 8.843, 10.028], [5.684, 2.677, 5.545], [4.715, 9.975, 9.633], [2.808, 3.133, 11.414], [7.943, 0.822, 10.209], [8.797, 4.752, 7.606], [10.179, 10.47, 13.71], [0.838, 5.764, 9.866], [2.145, 7.383, 8.036], [10.11, 0.345, 8.728], [6.698, 5.45, 10.883], [4.12, 6.058, 13.639], [3.379, 3.43, 9.921], [0.971, 0.713, 7.966], [4.201, 2.12, 5.97], [4.209, 0.537, 5.608], [8.827, 8.846, 6.062], [4.796, 0.942, 10.338], [8.712, 10.281, 9.262], [0.707, 1.694, 6.683], [6.186, 9.282, 6.041], [2.077, 8.446, 6.804], [9.853, 7.606, 6.371], [4.667, 9.713, 6.429], [4.824, 1.194, 11.966], [7.11, 8.389, 18.25], [6.657, 7.296, 15.799], [6.824, 4.879, 9.336], [0.854, 7.152, 9.001], [8.914, 3.48, 11.383], [7.365, 2.613, 7.676], [4.051, 2.625, 12.347], [4.688, 10.034, 8.018], [3.209, 7.262, 11.438], [0.663, 6.667, 12.43], [1.005, 8.296, 10.155], [4.222, 10.444, 12.736], [10.065, 7.369, 7.998], [2.804, 2.816, 5.397], [7.881, 3.848, 8.593], [5.946, 9.047, 10.181], [7.73, 0.87, 11.811], [1.689, 9.894, 7.408], [1.978, 3.761, 7.674], [7.645, 4.446, 11.735], [5.114, 5.4, 11.285], [3.549, 8.567, 6.128], [7.71, 10.076, 8.065], [6.151, 0.3, 15.277], [0.808, 5.452, 11.482], [2.926, 2.761, 8.543], [8.186, 3.61, 5.379], [1.425, 3.113, 6.289], [3.293, 9.404, 10.101], [7.329, 8.606, 10.917], [6.364, 1.546, 12.275], [3.813, 5.935, 12.081], [10.285, 4.248, 11.762], [2.483, 4.795, 11.836], [2.321, 8.591, 11.076], [9.304, 6.249, 5.635], [7.235, 2.443, 6.053], [7.643, 9.903, 6.454], [7.726, 0.898, 5.763], [8.849, 3.281, 9.768], [1.837, 3.738, 14.869], [0.268, 4.088, 5.718], [0.856, 7.983, 5.82], [8.42, 5.065, 22.343], [4.395, 5.049, 18.734], [1.876, 3.312, 21.967], [9.101, 1.515, 18.598], [8.418, 1.566, 22.338], [0.404, 10.314, 20.581], [9.79, 8.563, 20.868], [4.6, 1.403, 18.834], [6.603, 10.503, 16.843], [0.402, 3.315, 20.58], [3.325, 9.723, 14.491], [7.201, 7.0, 11.176], [4.651, 4.06, 16.014], [3.127, 10.32, 20.384], [4.256, 6.959, 16.552], [1.876, 10.313, 21.969], [1.876, 6.812, 21.962], [7.127, 6.813, 21.97], [7.019, 5.252, 14.294], [3.405, 2.53, 15.244], [4.542, 8.565, 20.865], [3.112, 10.586, 18.22], [3.17, 8.565, 22.335], [8.56, 6.86, 18.254], [3.109, 6.62, 18.18], [4.312, 8.589, 18.68], [7.123, 3.312, 21.967], [1.828, 9.328, 12.445], [4.816, 3.235, 17.979], [0.6, 8.87, 16.944], [0.728, 1.564, 22.395], [3.169, 2.12, 17.078], [3.171, 5.062, 22.333], [9.79, 1.563, 20.868], [8.248, 10.218, 18.25], [5.979, 8.567, 22.395], [5.652, 3.312, 20.577], [1.741, 7.986, 18.185], [9.55, 5.139, 18.845], [1.776, 5.401, 17.105], [5.51, 8.567, 16.957], [3.129, 6.815, 20.379], [8.857, 2.035, 12.18], [5.655, 6.815, 20.581], [4.538, 1.562, 20.867], [0.729, 5.066, 22.393], [9.283, 10.014, 16.302], [8.378, 10.314, 20.384], [7.126, 10.313, 21.967], [9.788, 5.064, 20.868], [8.421, 8.563, 22.341], [5.356, 5.753, 15.187], [0.73, 8.561, 22.394], [8.411, 6.297, 15.228], [8.631, 3.469, 18.125], [7.922, 5.374, 16.996], [9.016, 8.174, 14.223], [6.739, 3.071, 17.785], [10.19, 3.452, 16.735], [8.377, 6.813, 20.385], [0.405, 6.813, 20.573], [5.978, 5.063, 22.392], [1.612, 8.68, 15.129], [3.764, 9.834, 16.502], [4.541, 5.063, 20.863], [5.976, 1.563, 22.394], [3.124, 3.309, 20.38], [3.169, 1.565, 22.343], [9.628, 7.355, 16.661], [8.374, 3.317, 20.383], [9.618, 8.775, 18.709], [5.657, 10.314, 20.574], [0.778, 4.527, 15.979], [1.252, 0.794, 12.832], [8.94, 9.868, 14.61], [1.57, 2.217, 11.636], [10.291, 5.477, 14.962], [7.636, 9.718, 12.146], [0.536, 8.159, 13.554], [2.395, 0.934, 14.447], [5.164, 1.508, 15.01], [5.435, 9.384, 14.858], [1.264, 10.597, 17.648]]}, "run_times": ["melt and quench of 2 cells with the learned potential PET-MAD, 64 runs (155 atoms): 1,816 to 5,618 s each on 4 vCPUs (AMD EPYC, Intel Xeon).", "r²SCAN relaxation, 128 runs (155 atoms): 90 to 798 s each on 16 vCPUs (AMD EPYC, Intel Xeon).", "HSE06 single point, 4 runs (155 atoms): 434 to 780 s each on 16 vCPUs (AMD EPYC)."]}